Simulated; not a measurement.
{"formula": "Tl2WBr6", "space_group": "I4/m", "property": "altermagnetism and spin splitting", "method": {"name": "r²SCAN+U+rVV10 (U = 3 eV on W)", "program": "dft", "known_error": "Its classing of a given order agreed with a second analysis for all 137 antiferromagnets in our tests, so it is as sure as the calculated order and structure."}, "notes": ["The values leave out spin–orbit coupling.", "The remaining notes are on the crystal's structure and ground state.", "The magnetic orders were compared without spin–orbit coupling, which is strong on W, and can change which is lowest.", "r²SCAN+U+rVV10 can choose the wrong magnetic order, or give one to a crystal that really has none."], "caution": "The crystal's structure or ground state is in some doubt; see the notes after the results.", "values": {"is_altermagnet": false, "largest_spin_moment_within_a_sphere_μB": 1.39}, "structure": {"cell": {"a": 7.025, "c": 11.092}, "sites": [["Tl", "4d", 0, 0.5, 0.25], ["W", "2a", 0, 0, 0], ["Br", "4e", 0, 0, 0.2341], ["Br", "8h", 0.1999, 0.2994, 0]], "relaxed_in": "r²SCAN+U+rVV10 (U = 3 eV on W)", "starting_structure": "a calculated one, made by putting other elements into a structure from the Materials Project or the Crystallography Open Database and relaxing it with the learned potential PET-OMat"}, "ground_state": {"method": "r²SCAN+U+rVV10", "program": "dft", "energy_above_hull_meV_per_atom": 0, "magnetic_order": "antiferromagnetic"}, "notes_on_the_results": {"notes": ["In the calculated order, spins are opposed in all of the W–W pairs at 7.02 Å and in half at 7.45 Å. The real crystal's pattern can be another.", "It isn't an altermagnet, since a translation takes one spin's atoms to the other's, which makes the two spins' bands the same at every k-point. None of the orders that were searched is one.", "The remaining notes are on the crystal's structure and ground state.", "The gap in r²SCAN+U+rVV10 may be too narrow, but a U on Mo or W can also open a gap in a crystal that is really a metal."]}}